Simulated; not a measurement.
{"formula": "Co3Al3Si", "space_group": "R-3m", "property": "Raman spectrum", "method": {"name": "harmonic modes at Γ, from force constants by displacements in r²SCAN", "program": "The DFT code, with our own scripts for the modes and their symmetries", "known_error": "In our tests on 8 metals, half of 23 measured Raman lines were met within 2.1%, but three were 13 to 15% off."}, "notes": ["Scattering by magnons is left out.", "The k-points can move a metal's low modes far: in our tests a denser mesh raised one by half in one metal, and made a large imaginary one real in another.", "The remaining notes are on the crystal's structure and ground state.", "r²SCAN puts the magnetic metals Cr, Fe and Co too low in energy beside many of their compounds, so one that has been made can seem unstable, most of all where that element is among its competing phases.", "r²SCAN can give a metal moments that are too large, or that the real one lacks, and can choose the wrong order."], "structure": {"cell": {"a": 7.826, "c": 4.91}, "sites": [["Co", "9d", 0.5, 0, 0.5], ["Al", "9e", 0.5, 0, 0], ["Si", "3a", 0, 0, 0]], "relaxed_in": "r²SCAN", "starting_structure": "a calculated one from the Alexandria database"}, "values": {"lines_allowed_by_symmetry": 0, "strongest_line_cm-1": null, "strongest_line_percent_of_area": null, "strongest_line_efficiency_1e-9_per_cm_per_sr": 0, "total_efficiency_1e-9_per_cm_per_sr": 0, "lines": [], "optical_modes_by_where_symmetry_allows_them": {"infrared": "4A2u + 6Eu", "neither Raman nor infrared": "2A1u"}}, "ground_state": {"method": "r²SCAN", "program": "dft", "energy_above_hull_meV_per_atom": 93, "magnetic_order": "ferromagnetic"}, "notes_on_the_results": {"notes": ["There is no first-order Raman line. Weaker scattering by pairs of phonons isn't calculated.", "A separate calculation of its harmonic spectrum, by frozen waves, found no imaginary mode at its own wavevectors."]}, "run_times": {"this_property": ["r²SCAN finite-difference Γ-point phonons with their ground state (7 atoms, 10×10×10 k-mesh, spin-polarised): 3.1 min on 16 vCPUs (Intel Xeon)."]}}